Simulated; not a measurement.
{"formula": "Pd3In2S2", "space_group": "R-3m", "property": "Bader charges", "method": {"name": "r²SCAN, with Bader's analysis of the density", "program": "our DFT code", "known_error": "In our tests on over 100 crystals, our DFT code's and VASP's mean charges of an element differed by 0.01 e in the median, and by about 0.3 e at most, in perchlorates, where our DFT code's match a calculation with all the electrons."}, "notes": ["A Bader charge is not an oxidation state: in a salt it's usually smaller, and in an alloy it also counts how the atoms share the space.", "Our own script averages the atoms' charges, and gives any maximum of the density on a bond between two like atoms of a non-metal or metalloid to those atoms.", "Electrons between the atoms, as in an electride, count as an atom's unless the density has a maximum there."], "values": {"mean_charges_e": {"Pd": -0.14, "In": 0.81, "S": -0.6}, "mean_basin_volumes_Å3": {"Pd": 17.5, "In": 19.3, "S": 20.8}}, "structure": {"cell": {"a": 5.803, "c": 13.659}, "sites": [["Pd", "9d", 0.5, 0, 0.5], ["In", "3a", 0, 0, 0], ["In", "3b", 0, 0, 0.5], ["S", "6c", 0, 0, 0.2857]], "relaxed_in": "r²SCAN", "starting_structure": "a calculated one from the Alexandria database"}, "ground_state": {"method": "r²SCAN", "program": "our DFT code", "energy_above_hull_meV_per_atom": 66, "magnetic_order": "none"}, "run_times": {"this_property": ["Our DFT code, r²SCAN single point with Bader charges (7 atoms, 9×9×9 k-mesh): 17 s on 4 vCPUs (AMD EPYC)."]}}